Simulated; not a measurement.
{"formula": "UNi2Ge2", "space_group": "I4/mmm", "property": "plasma frequency and Fermi velocity", "method": {"name": "r²SCAN", "program": "The DFT code and BoltzTraP2 26.3.1", "known_error": "In our tests on 28 metals, its plasma frequencies missed the measured ones by 13% in the median and were mostly too high, most of all in the magnets Fe and FeSn, at 1.7 and 2.6 times the measured."}, "notes": ["BoltzTraP2 interpolated the bands from 312 irreducible k-points. The sums over the Fermi surface are at 300 K, without spin–orbit coupling. The plasma frequency is Drude's, unscreened. All electrons are taken to have one mean free path λ, which isn't calculated. Correlations that make electrons heavier are left out.", "In reality an actinide's 5f bands are much changed by spin–orbit coupling and by correlation, which are left out, so these figures are only a rough guide wherever those bands reach the Fermi level.", "These are the figures of the magnetic order that is given, and can change much with that order.", "The remaining notes are on the crystal's structure and ground state.", "A real form can lie above another if it is made at high pressure or temperature. DFT can also misrank two forms, as r²SCAN puts rutile above anatase, and hcp Co above bcc.", "A partly filled 5f shell has several states in r²SCAN, and a calculation can end in one that is up to 0.1 eV per atom above the lowest, with another gap and another ranking of the magnetic orders. In our tests, r²SCAN's volumes for metals with moments on uranium ran from 4% too small to 7% too large.", "DFT can miss strong correlation in the 5f bands of uranium, so the real states at the Fermi level may be quite different.", "r²SCAN can give a metal moments that are too large, or that the real one lacks, and can choose the wrong order."], "caution": "The crystal's structure or ground state is in some doubt; see the notes after the results.", "values": {"plasma_frequency_eV": 3.41, "rms_fermi_velocity_1e5_m_per_s": 3.67, "resistivity_times_mean_free_path_1e-16_ohm_m2": 16.5, "lowest_plasma_frequency_eV": 2.68, "highest_plasma_frequency_eV": 3.73, "resistivity_times_mean_free_path_along_best_axis_1e-16_ohm_m2": 13.4, "resistivity_times_mean_free_path_along_worst_axis_1e-16_ohm_m2": 30.5}, "structure": {"cell": {"a": 4.13, "c": 9.462}, "sites": [["U", "2a", 0, 0, 0], ["Ni", "4d", 0, 0.5, 0.25], ["Ge", "4e", 0, 0, 0.3683]], "relaxed_in": "r²SCAN", "starting_structure": "a measured one from the Crystallography Open Database"}, "ground_state": {"method": "r²SCAN", "program": "dft", "energy_above_hull_meV_per_atom": 13, "magnetic_order": "antiferromagnetic", "kind_of_order_is_decided_in_this_method": false}, "notes_on_the_results": {"notes": ["The plasma frequency is 3.73 eV in the ab plane and 2.68 along c, with a root mean square of 3.41. On their own k-mesh, these sums have 0.53 states per eV and atom at the Fermi level.", "The resistivity times λ is 13.4 × 10⁻¹⁶ Ω m² in the ab plane and 30.5 along c, with a harmonic mean of 16.5.", "The remaining notes are on the crystal's structure and ground state.", "The crystal lies 13 meV per atom above another structure of this formula, one built by analogy with a form of UCo₂Ge₂, in space group P4/nmm.", "The ground state's moments on uranium are the spins alone, without the orbital moments that spin–orbit coupling brings. The real moments on uranium, and their order, may be quite different, and in many such metals they vanish.", "Its orders lie further apart than couplings of spins could put them, mostly by their fillings of the 5f orbitals, so the order is in doubt."]}, "run_times": {"this_property": ["r²SCAN single point with band energies, 5 runs (10 atoms, 576 k-points, spin-polarised): from 23 s (bands at 56 k-points) to 49 s (bands at 320 k-points) on 16 vCPUs (AMD EPYC), summing to 2.9 min.", "BoltzTraP2, band interpolation and Boltzmann transport, 3 runs (10 atoms, 14 bands): from 4 s (56 irreducible k-points) to 6 s (312 irreducible k-points) on 4 vCPUs (AMD EPYC), summing to 14 s.", "Together these used 48 vCPU-minutes."]}}